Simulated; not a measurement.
{"step": "Al(CH3CH(CH2)CH3)3I* → Al(CH3CH(CH2)CH3)3* + I*", "abbreviations": {"CH3CH(CH2)CH3": "isobutyl, C4H9"}, "face": "Al₃Sc(111)", "about": "Part of a network of reactions for the thermal atomic layer deposition of Al3Sc on itself. The slab was cut from the crystal at rev-vdW-DF2's lattice (a = 4.094 Å), and is 7.3 Å thick, with its lowest 50% of atoms held and Al and Sc outermost. In rev-vdW-DF2 it had the lowest surface energy of 9 endings of 5 low-index faces that aren't polar, each in its smallest cell, at chemical potentials midway between those of the film's equilibria with its two neighbouring solids. In rev-vdW-DF2's tests of this slab with Cl, CO and an adatom, a finer k-mesh than the energies' moved an energy of adsorption by up to 0.03 eV (2.3%), a wider cell (where the site was the same) by 0.04 eV (2.8%), and more held layers by 0.11 eV (7.6%), where the percentages are of those energies' mean size.", "method": "Plane-wave PAW DFT in our DFT code. rev-vdW-DF2 made the structures and vibrations, from starts that learned potentials proposed, and r²SCAN+rVV10, optB88-vdW and RPBE are single points on those structures. optB88-vdW is close kin to rev-vdW-DF2, so their agreement shows little, and RPBE has no dispersion, so it binds large fragments too weakly. A star marks what is adsorbed. Each fragment is alone in its cell on a clean face, where a film that grows is crowded and rough. Energies are electronic, with no zero-point energy unless they say so. The slab is Al84Sc28, with its lowest 56 atoms held, in a cell of 2.03 nm² by 27.5 Å, with a dipole correction. Its k-mesh is 2×2 shifted for structures and 2×2 shifted for energies, which are extrapolated from a Gaussian smearing of 0.2 eV. Each energy had a search for lower electronic states. rev-vdW-DF2's also tested for a magnet, and the other methods have spin only where it found one. Wavenumbers are with the slab held still, so by the reduced mass the stretch of a bond to one of its atoms is too low, by up to about half where that atom is much the lighter. Reactants and products are each at their lowest found, and apart, from runs that aren't among those timed here. For a metal complex that any cycle doses, a whole silane, H2, O2, O3 and N2O, that is only among the forms in which it lands from the gas. Atoms count as bonded within 1.22 times the sum of their covalent radii plus 0.1 Å, and hollows of different stacking aren't told apart.", "search": "The learned potential PET-MAD began 18 scans and 40 guesses with the bonds half made, and refined the lowest, which it also tried at 24 other places. Another learned potential climbed from 32 copies of the lowest tops. DFT tried 5 of the lowest paths, and a lower one may exist. Moves between sites and conformers are taken to be faster than the step. One calculator jumped between all these structures, which is the likely cause of any warning on its trajectory's energy.", "known_errors": ["Against 15 barriers of small molecules on Ru, Rh, Ir and NiAl, derived from measurements (three are those of functionals that match molecular beams, one of them RPBE), the mean absolute error was 0.41 eV (46% of the mean size) in rev-vdW-DF2, 0.50 (55%) in r²SCAN+rVV10, 0.35 (39%) in optB88-vdW and 0.16 (18%) in RPBE. On average rev-vdW-DF2 put the 7 from the gas 0.56 eV (77%) too low, the 5 splittings on the surface 0.29 eV (31%) too low and the 3 recombinations 0.28 eV (22%) too high. In rev-vdW-DF2, 29 differences between them of over 0.2 eV (0.87 on average) were 58% off, and 86% had the right sign. So rev-vdW-DF2 missed our pass mark (0.2 eV and 25%, with differences under 50% off and 85% right in sign). RPBE met it. Trends between faces are barely tested. No measured case had a halogen, a precursor or a large ligand, or was on Mo or a silicide.", "In all 26 whole reactions that were checked against tabulated enthalpies (of metal halides, carbonyls and RuO₄), all four methods put the way from the gaseous precursor to the film too far uphill, by a mean 1.6 to 1.9 eV a molecule (47% to 57% of the mean size). Their spread doesn't show this error, and how it's shared among the steps is unknown.", "A random 162 steps were searched again on PET-MAD alone, about three times as hard and from another seed. In rev-vdW-DF2 its top was over 0.1 eV lower (about 14% of a typical barrier) in 24, and that much higher in 11. Only 10 of the lower ones were converged saddles that lead to the products, and those were at most 0.5 eV lower.", "As a test of the program alone, VASP made r²SCAN+rVV10 single points on the same structures for 1099 steps of smaller fragments without spin. Its barriers differed from our DFT code's by a mean 0.004 eV (0.6% of their mean size), and by at most 0.03."], "outcome": "The top is a saddle that was converged on DFT's forces, with a negative curvature along its mode. DFT relaxations from its two sides gave the structures before and after it. Those could stop at 0.05 eV/Å, so either may be a shelf and no true minimum.", "top_above_the_reactants_eV": {"rev-vdW-DF2": 0.18, "r²SCAN+rVV10": 0.21, "optB88-vdW": 0.19, "RPBE": 0.06, "range": "0.15 eV, 94% of their mean size (0.03 eV without RPBE)"}, "reaction_energy_eV": {"rev-vdW-DF2": -0.41, "r²SCAN+rVV10": -0.44, "optB88-vdW": -0.33, "RPBE": -0.17, "range": "0.27 eV, 80% of their mean size (0.11 eV without RPBE)", "signs": "agree"}, "rates": {"about": "By transition-state theory, at kT/h over the highest in free energy of the top and the two sides, with no tunnelling, diffusion or count of equivalent paths. Where two fragments meet, a constant is per site, and is to be multiplied by both coverages. The adsorbate's atoms vibrate harmonically on a rigid slab, with imaginary modes and those under 50 cm⁻¹ raised to that, which understates the entropy of what is loosely bound.", "°C": [200, 300, 400], "forward": {"rev-vdW-DF2_zero_point_change_to_the_top_eV": -0.01, "rev-vdW-DF2_prefactor_over_the_top_at_300_°C_per_s": "3.6e+12", "log10_rate_constant_per_s": {"rev-vdW-DF2": [10.6, 11.0, 11.2], "r²SCAN+rVV10": [10.4, 10.8, 11.1], "optB88-vdW": [10.5, 10.9, 11.2], "RPBE": [12.0, 12.1, 12.2], "range": [1.6, 1.3, 1.1], "range_without_RPBE": [0.2, 0.2, 0.1]}}, "backward": {"rev-vdW-DF2_zero_point_change_to_the_top_eV": 0.02, "rev-vdW-DF2_prefactor_over_the_top_at_300_°C_per_s": "4.8e+12", "log10_rate_constant_per_s": {"rev-vdW-DF2": [6.2, 7.3, 8.1], "r²SCAN+rVV10": [5.6, 6.8, 7.7], "optB88-vdW": [6.8, 7.9, 8.6], "RPBE": [10.1, 10.5, 10.9], "range": [4.5, 3.7, 3.2], "range_without_RPBE": [1.2, 1.1, 0.9]}}}, "in_rev-vdW-DF2": {"apart": {"Al(CH3CH(CH2)CH3)3I*": "C to 1 Sc; H to 1 Sc; I to 1 Al and 1 Sc", "Al(CH3CH(CH2)CH3)3*": "Al to 1 Al and 1 Sc; C to 1 Sc; H to 1 Sc", "I*": "I to 2 Al and 1 Sc"}, "along_the_path": {"before": {"eV_against_the_top_on_the_structures_mesh": -0.1, "parting_Al1–I41_Å": 3.08, "bonded": "C to 1 Sc; H to 1 Sc; I to 1 Al and 1 Sc"}, "top": {"eV_against_the_top_on_the_structures_mesh": 0.0, "parting_Al1–I41_Å": 3.77, "bonded": "C to 1 Sc; I to 1 Al and 1 Sc"}, "after": {"eV_against_the_top_on_the_structures_mesh": -0.32, "parting_Al1–I41_Å": 4.87, "bonded": "Al to 1 Al and 1 Sc; C to 1 Sc; H to 1 Sc (×2); I to 1 Al and 1 Sc"}}, "at_the_top": {"bonds_to_the_slab_Å": {"C15–Sc(s)": [2.78], "I41–Sc(s)": [2.87], "I41–Al(s)": [3.06]}, "own_bonds_Å": {"Al1–C2": 1.98, "C2–C5": 1.54, "C5–C7": 1.53, "C5–C11": 1.53, "Al1–C15": 2.02, "C15–C18": 1.54, "C18–C20": 1.53, "C18–C24": 1.53, "Al1–C28": 1.99, "C28–C31": 1.54, "C31–C33": 1.53, "C31–C37": 1.53}, "bader_charge_e": -0.8, "bader_charges_e": {"Al1": 2.2, "C2": -0.69, "C5": 0.09, "C7": 0.02, "C11": 0.03, "C15": -0.69, "C18": 0.08, "C20": 0.02, "C24": 0.01, "C28": -0.68, "C31": 0.08, "C33": 0.02, "C37": -0.01, "I41": -0.61}, "work_function_eV": {"clean": 4.43, "with_it": 4.25}, "d_band_centre_of_the_bonded_atoms_when_clean_eV": 1.96, "largest_move_of_a_slab_atom_Å": 0.17, "wavenumbers_cm-1": "21i 26 28 30 37 40 54 61 64 68 73 76 87 95 105 116 125 135 180 192 223 234 240 249 256 272 279 305 350 361 366 380 395 407 417 474 546 588 608 647 661 771 803 806 813 878 892 899 914 929 935 936 939 940 942 970 994 1000 1055 1059 1117 1144 1146 1154 1156 1165 1167 1189 1192 1283 1288 1294 1301 1306 1310 1314 1346 1347 1358 1364 1366 1381 1384 1416 1419 1427 1430 1436 1437 1439 1442 1446 1450 1453 1454 1457 2726 2794 2798 2810 2823 2859 2870 2891 2897 2899 2915 2923 2923 2925 2928 2930 2965 2973 2983 2985 2987 2992 2997 2998 3002 3003 3005", "structure_Å": "Al1 0.00 0.00 3.90; C2 -1.42 -0.34 5.24; H3 -2.37 -0.33 4.67; H4 -1.47 0.57 5.87; C5 -1.36 -1.56 6.16; H6 -1.17 -2.47 5.54; C7 -0.21 -1.44 7.16; H8 0.76 -1.31 6.66; H9 -0.14 -2.33 7.80; H10 -0.36 -0.56 7.81; C11 -2.69 -1.78 6.89; H12 -2.65 -2.67 7.54; H13 -3.51 -1.92 6.18; H14 -2.93 -0.91 7.52; C15 -0.22 1.61 2.71; H16 0.71 1.58 2.09; H17 -1.12 1.45 2.06; C18 -0.31 2.98 3.41; H19 -0.12 3.77 2.66; C20 -1.71 3.23 3.98; H21 -1.78 4.22 4.44; H22 -2.47 3.18 3.18; H23 -1.98 2.48 4.74; C24 0.77 3.11 4.48; H25 0.62 2.38 5.30; H26 0.77 4.11 4.94; H27 1.77 2.94 4.06; C28 1.86 -0.71 3.84; H29 2.38 0.02 3.18; H30 2.30 -0.56 4.84; C31 2.20 -2.13 3.36; H32 1.64 -2.32 2.42; C33 1.79 -3.21 4.35; H34 2.33 -3.09 5.31; H35 2.01 -4.21 3.96; H36 0.71 -3.17 4.57; C37 3.69 -2.25 3.02; H38 3.94 -3.25 2.62; H39 4.32 -2.08 3.91; H40 3.99 -1.47 2.29; I41 -1.94 -2.90 2.46; Sc(s) -0.12 1.70 -0.07; Sc(s) -1.22 -4.00 -0.09; Al(s) -3.45 -2.01 -0.05"}}, "notes": ["Whatever has over nine atoms other than H is in a wider cell than the rest. Each energy is taken against its own cell's clean slab."], "run_times": ["a search for a fragment's poses with the learned potential PET-MAD (153 atoms): 2,529 s on 16 vCPUs (Intel Xeon).", "a search for a step's saddles with the learned potential PET-MAD (153 atoms): 2,931 s on 16 vCPUs (Intel Xeon).", "rev-vdW-DF2 search for a saddle and its ends in our DFT code, with the learned potential PET-MAD choosing the steps, 2 runs (153 atoms): 1,559 to 4,234 s each on 16 vCPUs (Intel Xeon).", "rev-vdW-DF2 relaxation of a slab in our DFT code (112 atoms): 53 s on 16 vCPUs (AMD EPYC).", "rev-vdW-DF2 single point on a slab in our DFT code, with a search for lower electronic states, 3 runs (112 to 153 atoms): 47 to 666 s each on 16 vCPUs (AMD EPYC, Intel Xeon).", "r²SCAN+rVV10 single point on a slab in our DFT code, with a search for lower electronic states, 2 runs (112 to 153 atoms): 153 to 229 s each on 16 vCPUs (AMD EPYC, Intel Xeon).", "optB88-vdW single point on a slab in our DFT code, with a search for lower electronic states, 2 runs (112 to 153 atoms): 37 to 83 s each on 16 vCPUs (AMD EPYC, Intel Xeon).", "RPBE single point on a slab in our DFT code, with a search for lower electronic states, 2 runs (112 to 153 atoms): 37 to 53 s each on 16 vCPUs (AMD EPYC, Intel Xeon).", "searches for saddles and their ends with a learned potential, and not DFT (153 atoms): 20 s on one shared H100.", "rev-vdW-DF2 force constants of an adsorbate by finite differences in our DFT code, 7 runs (153 atoms): 993 to 1,925 s each on 16 vCPUs (AMD EPYC, Intel Xeon)."]}